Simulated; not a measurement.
{"material": "amorphous SiO₂/largely crystalline HfO₂ with an oxide layer of 75% Pb and 25% Ta", "family": "dipole layers between amorphous silica and largely crystalline hafnia", "design": {"dopant": "Pb", "codopant": "Ta", "share": 25}, "added_cations_1e14_per_cm2": {"Pb": 5.44, "Ta": 1.81}, "method": "Learned potentials made this structure. NEP89 quenched the two films, and PET-MAD relaxed them, and then, with every mass set to 25 u, melted the middle of the stack at 5000 K, held it at 3200 K for 4.5 ps, cooled it to 1400 K in 9 ps and then to 100 K, and relaxed it. r²SCAN at 500 eV (PAW, Γ point, dipole correction) then relaxed it for up to 12 steps, towards 0.12 eV/Å. Atoms tagged 0 stayed where the potentials put them, and those tagged 2 moved as one body. The undoped stacks' and crystalline oxides' values were calculated beforehand in the DFT code, with the same PAW files. A threshold shift is the vacuum step of a blank, which is the same stack with a layer of HfO₂, less this stack's.", "check_against_measurements": "This method missed its check: for six elements, differences between mean shifts were 0.32 V off, where 0.25 was allowed and predicting no change gives 0.44. That supports a large change's direction, and not its size. The other quantities are unchecked. No measured shift was compared for Pb.", "limits": "There is no silicon channel, gate metal or fixed charge, and the layer was put at the interface by hand. The potentials have no explicit long-range electrostatics. PET-MAD's energies favour large dipoles more than r²SCAN's do, so it probably exaggerates differences between layers. The slab's free faces can set its gap. The melt's height is fixed by an assumed volume for each oxide, which the added thickness mostly repeats.", "note": "This is one small glass. Its step scatters from glass to glass by 0.6 to 1.2 V, depending on the layer, so only the mean of many is a prediction. A state's shares are as the DFT code divides it among the atoms, and another division would give other shares.", "zero_of_the_shifts": "The blank only adds HfO₂ to HfO₂, which should shift nothing, yet its vacuum step lies 0.26 ± 0.05 V from that of the stack with no layer, for an unknown cause. So the zero of these shifts is unsure by about that much, and those from the blank were mostly more negative than the measured ones.", "threshold_shift_of_all_cells_V": {"mean": -0.718, "standard_error": 0.073, "cells": 128, "mean_from_the_stack_with_no_layer": -0.453}, "r2SCAN": {"vacuum_step_hafnia_less_silica_eV": -0.2, "slab_gap_eV": 3.126, "highest_filled_state_shares": {"Si": 0.01, "O": 0.79, "Hf": 0.03, "Ta": 0.01, "Pb": 0.17}, "lowest_empty_state_shares": {"Si": 0.03, "O": 0.38, "Hf": 0.0, "Ta": 0.03, "Pb": 0.56}, "threshold_shift_V": -1.595, "largest_force_left_eV_per_angstrom": 0.052, "dopants": {"Pb": {"effective_coordination_number": 3.55, "oxygen_bond_angstrom": 2.35, "share_of_its_oxygens_on_Si": 0.26, "share_of_its_oxygens_on_Hf": 0.63}, "Ta": {"effective_coordination_number": 4.92, "oxygen_bond_angstrom": 1.928, "share_of_its_oxygens_on_Si": 0.1, "share_of_its_oxygens_on_Hf": 0.8}}, "Si_O_Si_bridges": 44, "oxygens_on_one_Si": 8, "O_O_bonds": 0}, "structure_from_the_learned_potentials": {"cell_angstrom": [10.5, 10.5, 30.0], "elements": "Si O O Si O O Si O O O O O O O O O O O Si Si O Si O O O O Si Si O O Si O O Si Si O Si O Si Si O O O O Si Si O O O O O O O Si Si O O O Si Si Si O O Si O O O Si O O O Si O O O O Hf O O O O Hf O O O O Hf O O O O O O Hf O Hf O O Hf O O O O Hf Hf Hf Hf Hf O Hf Hf Hf Hf O Hf Hf Hf O Hf O O O O Hf O Hf O O O O O O O O O O Hf O O Hf O Hf O O O O Ta Pb Ta Pb O O O Pb O O O O Pb O O Pb Pb", "tags": "0010011010001101100100001001101110110010011110000110110111001001011101011112112111121122221212222122122211212111212211221112211122121222112221121111111111111111111", "positions_angstrom": [[9.808, 4.388, 6.237], [6.827, 3.411, 8.031], [8.267, 2.636, 18.557], [0.954, 9.727, 6.685], [6.502, 7.398, 5.689], [4.794, 6.806, 10.224], [3.024, 4.496, 9.441], [2.878, 5.903, 8.593], [8.548, 7.524, 10.035], [0.759, 0.532, 5.699], [5.803, 4.938, 6.241], [9.678, 7.114, 7.693], [4.703, 6.397, 12.914], [2.797, 1.884, 11.98], [9.866, 4.404, 7.852], [2.984, 8.38, 9.309], [6.364, 2.779, 13.289], [4.779, 7.23, 7.526], [6.358, 0.833, 6.673], [5.402, 3.074, 14.578], [8.28, 4.0, 5.843], [10.03, 7.358, 6.129], [0.396, 3.266, 5.744], [7.738, 0.859, 7.571], [8.366, 2.07, 11.874], [0.888, 8.255, 6.003], [6.811, 3.658, 6.435], [9.936, 7.018, 10.782], [2.286, 9.881, 11.347], [4.859, 0.7, 7.389], [0.045, 4.292, 9.292], [2.633, 7.282, 11.658], [6.999, 9.53, 12.633], [3.263, 0.778, 7.823], [5.829, 3.102, 9.349], [3.317, 4.827, 11.023], [3.914, 7.117, 8.869], [10.159, 9.804, 7.707], [2.657, 2.092, 13.606], [6.037, 6.415, 6.884], [4.265, 3.652, 8.85], [1.65, 5.954, 15.863], [6.475, 3.792, 10.715], [1.583, 3.768, 9.291], [3.92, 6.247, 11.541], [0.844, 1.93, 6.55], [7.196, 6.24, 8.043], [6.655, 10.052, 5.692], [10.175, 5.834, 5.563], [0.535, 1.273, 10.997], [10.488, 5.685, 10.091], [2.39, 1.992, 7.112], [0.49, 8.216, 10.494], [2.136, 0.932, 10.869], [7.415, 8.677, 6.086], [5.306, 1.916, 15.749], [9.615, 3.261, 10.087], [2.898, 0.983, 9.424], [9.21, 0.554, 8.218], [8.287, 7.394, 8.461], [7.289, 3.355, 12.083], [6.299, 2.237, 5.828], [8.869, 8.301, 5.442], [2.08, 8.434, 10.673], [10.222, 1.77, 7.749], [9.653, 6.815, 12.349], [5.785, 1.561, 9.765], [9.542, 1.836, 10.786], [7.6, 8.695, 7.728], [8.921, 0.614, 9.818], [2.43, 9.941, 7.353], [8.877, 5.758, 13.457], [2.846, 8.489, 17.232], [9.807, 0.187, 20.945], [8.37, 5.393, 18.81], [6.262, 9.031, 24.547], [4.7, 6.749, 20.33], [2.726, 0.265, 20.839], [2.764, 9.033, 24.549], [0.973, 3.276, 19.125], [8.141, 10.418, 18.937], [0.85, 6.716, 20.444], [4.322, 8.762, 14.963], [4.508, 6.628, 22.545], [9.537, 7.882, 20.382], [9.952, 8.382, 17.476], [4.507, 2.63, 24.121], [9.76, 6.592, 24.506], [1.01, 9.352, 22.736], [2.76, 3.778, 24.558], [9.964, 4.985, 14.331], [6.258, 1.337, 24.492], [6.275, 5.483, 20.947], [2.761, 10.468, 23.016], [1.003, 1.382, 22.536], [6.262, 10.468, 23.019], [4.506, 1.377, 22.535], [10.048, 3.911, 17.063], [9.762, 10.472, 23.022], [9.762, 9.035, 24.554], [9.867, 5.336, 20.838], [4.511, 9.35, 22.73], [8.011, 1.381, 22.54], [4.512, 7.884, 24.126], [1.014, 1.716, 20.486], [7.94, 1.433, 20.351], [1.008, 2.63, 24.126], [2.745, 4.32, 19.078], [6.255, 3.779, 24.549], [2.771, 9.808, 18.974], [8.005, 6.518, 20.432], [1.136, 7.406, 17.164], [8.013, 7.884, 24.126], [6.201, 0.258, 20.887], [6.259, 5.218, 23.025], [2.759, 5.219, 23.031], [9.918, 9.493, 19.179], [4.058, 8.518, 19.78], [1.011, 7.886, 24.131], [9.758, 1.339, 24.496], [4.34, 3.053, 18.667], [2.855, 2.858, 20.623], [2.577, 0.436, 16.926], [9.76, 5.222, 23.032], [8.014, 6.63, 22.544], [0.811, 4.185, 15.597], [9.636, 2.682, 20.586], [6.345, 2.732, 20.288], [8.011, 4.104, 22.739], [8.015, 9.353, 22.733], [6.553, 7.664, 19.72], [2.761, 6.591, 24.502], [7.938, 6.818, 14.223], [2.756, 1.337, 24.487], [1.01, 4.105, 22.744], [6.264, 6.588, 24.496], [3.803, 2.003, 17.055], [0.917, 0.398, 18.934], [4.506, 4.101, 22.734], [8.009, 2.632, 24.126], [9.758, 3.781, 24.558], [4.64, 1.719, 20.428], [2.704, 5.695, 20.812], [1.006, 6.633, 22.548], [4.399, 0.612, 18.669], [2.855, 0.586, 14.245], [9.607, 3.882, 18.921], [6.379, 4.164, 18.173], [2.72, 9.61, 15.525], [6.681, 10.167, 10.362], [2.532, 3.53, 16.903], [4.288, 5.69, 18.722], [1.342, 2.766, 14.221], [6.207, 9.384, 18.376], [1.324, 8.355, 19.364], [1.151, 5.844, 18.623], [8.069, 4.686, 12.53], [1.215, 8.64, 15.246], [4.86, 8.972, 12.84], [5.722, 4.445, 15.338], [3.87, 3.107, 13.986], [4.254, 6.134, 15.257], [8.65, 8.852, 13.946]]}, "structure_after_r2SCAN": {"cell_angstrom": [10.5, 10.5, 30.0], "elements": "Si O O Si O O Si O O O O O O O O O O O Si Si O Si O O O O Si Si O O Si O O Si Si O Si O Si Si O O O O Si Si O O O O O O O Si Si O O O Si Si Si O O Si O O O Si O O O Si O O O O Hf O O O O Hf O O O O Hf O O O O O O Hf O Hf O O Hf O O O O Hf Hf Hf Hf Hf O Hf Hf Hf Hf O Hf Hf Hf O Hf O O O O Hf O Hf O O O O O O O O O O Hf O O Hf O Hf O O O O Ta Pb Ta Pb O O O Pb O O O O Pb O O Pb Pb", "tags": "0010011010001101100100001001101110110010011110000110110111001001011101011112112111121122221212222122122211212111212211221112211122121222112221121111111111111111111", "positions_angstrom": [[9.808, 4.388, 6.237], [6.827, 3.411, 8.031], [8.382, 2.802, 18.278], [0.954, 9.727, 6.685], [6.502, 7.398, 5.689], [4.8, 6.774, 10.205], [3.029, 4.501, 9.446], [2.878, 5.903, 8.593], [8.572, 7.556, 10.021], [0.759, 0.532, 5.699], [5.803, 4.938, 6.241], [9.678, 7.114, 7.693], [4.752, 6.408, 12.886], [2.9, 1.993, 11.814], [9.866, 4.404, 7.852], [3.034, 8.409, 9.309], [6.464, 2.918, 13.211], [4.779, 7.23, 7.526], [6.358, 0.833, 6.673], [5.493, 3.193, 14.473], [8.28, 4.0, 5.843], [10.03, 7.358, 6.129], [0.396, 3.266, 5.744], [7.738, 0.859, 7.571], [8.415, 2.132, 11.849], [0.888, 8.255, 6.003], [6.811, 3.658, 6.435], [9.984, 7.083, 10.742], [2.324, 9.911, 11.351], [4.859, 0.7, 7.389], [0.064, 4.323, 9.286], [2.647, 7.292, 11.64], [7.18, 9.508, 12.565], [3.263, 0.778, 7.823], [5.834, 3.119, 9.346], [3.308, 4.832, 11.025], [3.914, 7.117, 8.869], [10.159, 9.804, 7.707], [2.783, 2.2, 13.434], [6.037, 6.415, 6.884], [4.265, 3.652, 8.85], [1.846, 6.067, 15.585], [6.53, 3.849, 10.653], [1.592, 3.78, 9.267], [3.929, 6.245, 11.541], [0.844, 1.93, 6.55], [7.196, 6.24, 8.043], [6.655, 10.052, 5.692], [10.175, 5.834, 5.563], [0.572, 1.282, 11.016], [10.504, 5.719, 10.075], [2.39, 1.992, 7.112], [0.543, 8.261, 10.408], [2.171, 0.952, 10.845], [7.415, 8.677, 6.086], [5.447, 1.974, 15.571], [9.657, 3.271, 10.066], [2.906, 0.975, 9.399], [9.21, 0.554, 8.218], [8.287, 7.394, 8.461], [7.382, 3.458, 12.007], [6.299, 2.237, 5.828], [8.869, 8.301, 5.442], [2.123, 8.465, 10.668], [10.222, 1.77, 7.749], [9.726, 6.947, 12.31], [5.79, 1.584, 9.774], [9.591, 1.857, 10.78], [7.6, 8.695, 7.728], [8.962, 0.63, 9.818], [2.43, 9.941, 7.353], [8.964, 5.854, 13.37], [2.976, 8.569, 16.952], [9.964, 0.302, 20.627], [8.57, 5.56, 18.474], [6.416, 9.136, 24.227], [4.839, 6.861, 20.012], [2.859, 0.367, 20.537], [2.918, 9.138, 24.229], [1.118, 3.416, 18.865], [8.328, 10.582, 18.602], [0.978, 6.838, 20.142], [4.485, 8.848, 14.759], [4.662, 6.733, 22.225], [9.675, 7.998, 20.06], [10.086, 8.512, 17.147], [4.661, 2.735, 23.801], [9.914, 6.697, 24.186], [1.164, 9.458, 22.416], [2.914, 3.884, 24.238], [10.098, 5.071, 14.157], [6.412, 1.442, 24.172], [6.419, 5.588, 20.603], [2.915, 10.573, 22.695], [1.157, 1.487, 22.216], [6.416, 10.573, 22.699], [4.66, 1.482, 22.215], [10.21, 3.991, 16.789], [9.916, 10.577, 22.702], [9.916, 9.14, 24.234], [10.011, 5.451, 20.527], [4.665, 9.456, 22.41], [8.165, 1.486, 22.22], [4.666, 7.989, 23.805], [1.152, 1.831, 20.184], [8.095, 1.573, 20.037], [1.162, 2.735, 23.806], [2.888, 4.437, 18.804], [6.409, 3.884, 24.228], [2.898, 9.918, 18.697], [8.146, 6.639, 20.113], [1.256, 7.521, 16.884], [8.167, 7.989, 23.806], [6.352, 0.328, 20.508], [6.413, 5.324, 22.705], [2.913, 5.324, 22.711], [10.06, 9.625, 18.87], [4.19, 8.634, 19.501], [1.165, 7.991, 23.811], [9.912, 1.444, 24.176], [4.505, 3.198, 18.392], [2.999, 2.969, 20.332], [2.706, 0.524, 16.655], [9.914, 5.327, 22.712], [8.168, 6.735, 22.224], [0.991, 4.279, 15.368], [9.778, 2.809, 20.294], [6.492, 2.84, 20.053], [8.165, 4.209, 22.419], [8.169, 9.458, 22.413], [6.689, 7.774, 19.407], [2.915, 6.696, 24.182], [8.034, 6.867, 14.203], [2.91, 1.442, 24.167], [1.164, 4.21, 22.424], [6.418, 6.693, 24.176], [3.923, 2.102, 16.825], [1.058, 0.53, 18.622], [4.66, 4.206, 22.414], [8.163, 2.738, 23.806], [9.912, 3.886, 24.238], [4.786, 1.853, 20.143], [2.858, 5.81, 20.496], [1.16, 6.738, 22.228], [4.492, 0.759, 18.39], [3.014, 0.689, 14.016], [9.758, 4.023, 18.64], [6.532, 4.331, 17.887], [2.862, 9.702, 15.264], [6.725, 10.184, 10.35], [2.667, 3.65, 16.658], [4.385, 5.859, 18.362], [1.433, 2.833, 14.002], [6.332, 9.587, 18.197], [1.449, 8.472, 19.054], [1.264, 5.961, 18.325], [8.168, 4.803, 12.399], [1.353, 8.752, 14.945], [5.057, 8.861, 12.683], [5.784, 4.532, 15.29], [3.97, 3.222, 13.861], [4.352, 6.288, 15.378], [8.76, 8.917, 14.027]]}, "run_times": ["melt and quench of 2 cells with the learned potential PET-MAD, 64 runs (163 atoms): 2,686 to 6,185 s each on 4 vCPUs (AMD EPYC).", "r²SCAN relaxation, 128 runs (163 atoms): 104 to 767 s each on 16 vCPUs (AMD EPYC, Intel Xeon).", "HSE06 single point, 4 runs (163 atoms): 394 to 766 s each on 16 vCPUs (AMD EPYC, Intel Xeon)."]}